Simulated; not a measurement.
{"formula": "MgSnF6", "space_group": "R-3", "property": "effective masses", "method": {"name": "r²SCAN without spin–orbit coupling or phonons, as the bare bands' conductivity masses, averaged over each edge's carriers at 300 K", "program": "The DFT code and BoltzTraP2 26.3.1", "known_error": "We have no test on bands as narrow as its holes', whose masses depend strongly on the functional, and whose real carriers often hop as small polarons, while in our tests the electrons' masses of 12 semiconductors were 8% off HSE06's."}, "notes": ["A carrier's mass is the harmonic mean over directions.", "The distance to the next band is the least at one k-point, among the states within 0.1 eV of the edge.", "The remaining notes are on the crystal's structure and ground state.", "The gap of a halide in r²SCAN is typically 25 to 35% too narrow, by our tests."], "caution": "The crystal's structure or ground state is in some doubt; see the notes after the results.", "values": {"electron_mass_mₑ": 0.68, "electron_masses_by_direction_mₑ": {"in the ab plane": 0.7, "along c": 0.65}, "electron_density_of_states_mass_mₑ": 0.67, "effective_density_of_conduction_states_at_300_K_per_cm3": 1.4e+19, "conduction_bottom_at": "Γ", "distance_to_the_next_conduction_band_eV": "over 5", "hole_mass_mₑ": 11, "hole_masses_by_direction_mₑ": {"in the ab plane": 12, "along c": 8.8}, "hole_density_of_states_mass_mₑ": 21, "effective_density_of_valence_states_at_300_K_per_cm3": 2.4e+21, "valence_top_at": "Γ", "distance_to_the_next_valence_band_eV": 0.0}, "structure": {"cell": {"a": 5.194, "c": 13.744}, "sites": [["Mg", "3a", 0, 0, 0], ["Sn", "3b", 0, 0, 0.5], ["F", "18f", -0.0006, 0.3875, 0.7503]], "relaxed_in": "r²SCAN", "starting_structure": "a calculated one from the Materials Project"}, "ground_state": {"method": "r²SCAN", "program": "dft", "energy_above_hull_meV_per_atom": 0, "magnetic_order": "none"}, "notes_on_the_results": {"notes": ["Electrons, whose edge lies at Γ: 0.70 mₑ in the ab plane and 0.65 along c, with a harmonic mean of 0.68. Their density-of-states mass, with all bands and valleys, is 0.67 mₑ. At the edge's own wavevector, the next band lies 6.01 eV higher. Among the states within 0.1 eV of the edge, that vertical distance falls to about 5.66 eV.", "Two bands meet at the valence top.", "The remaining notes are on the crystal's structure and ground state.", "Learned potentials relaxed some other structures of this formula and put them higher, and DFT didn't calculate them, so one may still be lower."]}, "run_times": {"this_property": ["r²SCAN single point with band energies, 3 runs (8 atoms, 98 k-points): from 6 s (bands at 1 k-point) to 13 s (bands at 223 k-points) on 4 vCPUs (AMD EPYC), summing to 28 s.", "r²SCAN single point with band energies, 3 runs (8 atoms, 98 k-points): from 7 s to 10 s (both of those: bands at 320 k-points) on 16 vCPUs (AMD EPYC), summing to 27 s.", "BoltzTraP2, band interpolation and Boltzmann transport (8 atoms, 7 bands, 561 irreducible k-points): 17 s on 4 vCPUs (Intel Xeon).", "Together these used 10 vCPU-minutes."]}}